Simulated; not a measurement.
{"material": "amorphous Hf₀.₇Si₀.₃O₂ on 4H-SiC", "family": "amorphous insulators on GaN and silicon carbide", "design": {"channel": "4H-SiC", "host": "Hf", "guest": "Si", "share": 0.3, "nitrogen": 0}, "what": "one periodic stack of amorphous Hf₀.₇Si₀.₃O₂ and 4H-SiC(0001), with two interfaces", "formula": "Hf23C120H24O78Si130", "method": "Quenched from the melt with the learned potential PET-MAD, and partly relaxed in r²SCAN with the channel's inner planes held. The barriers use this stack's line-up, HSE06 edges for the channel, and dielectric-dependent PBE0 edges for the vibrating glass. The channel is two mirrored halves, whose backs are capped with hydrogen and face each other across a gap.", "check_against_measurements": {"summary": "Barriers for holes were compared with 18 photoemission values from three groups, mostly of simple oxides on GaN. A change of insulator within one group's values was 0.63 eV off, against 1.03 eV for predicting no change, but among the metal oxides alone it was hardly better than predicting no change. Barriers for electrons failed the same check (1.6 eV off, no better than no change), and oxynitrides, the interface's own dipole and the other properties are unchecked.", "properties": {"barrier for holes": {"bar": "missed, with an error in a change of 0.63 eV, where 0.5 was allowed and predicting no change gives 1.03", "least_change_taken_as_resolved": "0.65 eV"}}, "failed": {"barrier for electrons": "an error in a change of 1.63 eV, against a bar of 0.50 and 1.60 for predicting no change"}}, "known_limit": "Against 12 measured cases on GaN and SiC, ten of this method's conduction edges were within about 0.8 eV, as often high as low. MgO's was about 3 eV too low, and that of an oxide of Al and Ti 1.5 eV too high. So a change in the barrier for electrons between insulators was no better than predicting none.", "caveats": ["By our own rule, a cell is partly crystallised if its cations' strongest Bragg peak is over half a perfect crystal's. Glassy ones have 0.15 to 0.4 of it, and some lie between.", "The hybrid's gaps of these glasses can miss those of real films by about 2 eV either way. Silica's is 9.9 eV against a measured 8.9 (Afanas'ev and Stesmans, 2000), and MgO's barriers on GaN are 2.3 eV for holes and 0.1 for electrons, against a measured 1.2 and 2.8 (Supardan and colleagues, 2019)."], "against_photoemission": "This very pair wasn't compared. In the check's HfO₂ on 4H-SiC, the insulator's conduction edge over the channel's valence edge is 0.23 eV above one group's measured value, and the barrier for holes is 0.57 eV above one group's measured value. This design may miss by another amount.", "quench_ps": 13.8, "partly_crystallised": false, "strongest_bragg_peak_of_the_cations": 0.319, "barriers_ev": {"electrons": 1.369, "holes": 2.394}, "r2scan_gap_at_one_k_point_ev": 2.475, "largest_force_left_ev_angstrom": 0.108, "structure_from_learned_potential": {"lattice_angstrom": [[9.228, 5.328, 0.0], [-9.228, 5.328, 0.0], [0.0, 0.0, 45.746]], "sites_fractional": [["Si", 0.0024, 0.5052, 0.5988], ["Si", 0.1667, 0.8403, 0.5993], ["Si", 0.9987, 0.0023, 0.5994], ["Si", 0.1685, 0.3414, 0.6001], ["Si", 0.334, 0.673, 0.5981], ["Si", 0.3314, 0.1756, 0.5991], ["Si", 0.5059, 0.5015, 0.5992], ["Si", 0.6644, 0.8334, 0.5989], ["Si", 0.4971, 0.006, 0.5991], ["Si", 0.669, 0.3344, 0.5977], ["Si", 0.8342, 0.6715, 0.5993], ["Si", 0.8306, 0.1659, 0.6023], ["C", 0.1674, 0.6718, 0.585], ["C", 0.3325, 0.0073, 0.5854], ["C", 0.1644, 0.1731, 0.5855], ["C", 0.337, 0.5045, 0.5861], ["C", 0.4991, 0.8384, 0.5856], ["C", 0.5016, 0.335, 0.5847], ["C", 0.6671, 0.6688, 0.585], ["C", 0.8314, 0.0022, 0.5865], ["C", 0.6684, 0.1674, 0.5857], ["C", 0.8358, 0.5039, 0.5854], ["C", 0.9993, 0.8363, 0.5851], ["C", 0.9982, 0.334, 0.587], ["Si", 0.1666, 0.6677, 0.5439], ["Si", 0.3332, 0.0015, 0.5442], ["Si", 0.1661, 0.168, 0.5443], ["Si", 0.334, 0.5004, 0.5443], ["Si", 0.4996, 0.8341, 0.5441], ["Si", 0.5001, 0.3333, 0.5438], ["Si", 0.6668, 0.6669, 0.544], ["Si", 0.833, 0.0008, 0.5447], ["Si", 0.6673, 0.1664, 0.5443], ["Si", 0.8341, 0.501, 0.5441], ["Si", 0.9997, 0.8337, 0.5442], ["Si", 0.9992, 0.3324, 0.5447], ["C", 0.1667, 0.5, 0.5304], ["C", 0.3333, 0.8333, 0.5304], ["C", 0.1667, 1.0, 0.5304], ["C", 0.3333, 0.3333, 0.5304], ["C", 0.5, 0.6667, 0.5304], ["C", 0.5, 0.1667, 0.5304], ["C", 0.6667, 0.5, 0.5304], ["C", 0.8333, 0.8333, 0.5304], ["C", 0.6667, 1.0, 0.5304], ["C", 0.8333, 0.3333, 0.5304], ["C", 0.0, 0.6667, 0.5304], ["C", 0.0, 0.1667, 0.5304], ["Si", 0.1667, 0.5, 0.489], ["Si", 0.3333, 0.8333, 0.489], ["Si", 0.1667, 1.0, 0.489], ["Si", 0.3333, 0.3333, 0.489], ["Si", 0.5, 0.6667, 0.489], ["Si", 0.5, 0.1667, 0.489], ["Si", 0.6667, 0.5, 0.489], ["Si", 0.8333, 0.8333, 0.489], ["Si", 0.6667, 1.0, 0.489], ["Si", 0.8333, 0.3333, 0.489], ["Si", 0.0, 0.6667, 0.489], ["Si", 0.0, 0.1667, 0.489], ["C", 0.1667, 0.6667, 0.4752], ["C", 0.3333, 0.0, 0.4752], ["C", 0.1667, 0.1667, 0.4752], ["C", 0.3333, 0.5, 0.4752], ["C", 0.5, 0.8333, 0.4752], ["C", 0.5, 0.3333, 0.4752], ["C", 0.6667, 0.6667, 0.4752], ["C", 0.8333, 0.0, 0.4752], ["C", 0.6667, 0.1667, 0.4752], ["C", 0.8333, 0.5, 0.4752], ["C", 0.0, 0.8333, 0.4752], ["C", 0.0, 0.3333, 0.4752], ["Si", 0.1667, 0.6667, 0.4339], ["Si", 0.3333, 0.0, 0.4339], ["Si", 0.1667, 0.1667, 0.4339], ["Si", 0.3333, 0.5, 0.4339], ["Si", 0.5, 0.8333, 0.4339], ["Si", 0.5, 0.3333, 0.4339], ["Si", 0.6667, 0.6667, 0.4339], ["Si", 0.8333, 0.0, 0.4339], ["Si", 0.6667, 0.1667, 0.4339], ["Si", 0.8333, 0.5, 0.4339], ["Si", 0.0, 0.8333, 0.4339], ["Si", 0.0, 0.3333, 0.4339], ["C", 1.0, 0.5, 0.4203], ["C", 0.1667, 0.8333, 0.4203], ["C", 0.0, 0.0, 0.4203], ["C", 0.1667, 0.3333, 0.4203], ["C", 0.3333, 0.6667, 0.4203], ["C", 0.3333, 0.1667, 0.4203], ["C", 0.5, 0.5, 0.4203], ["C", 0.6667, 0.8333, 0.4203], ["C", 0.5, 1.0, 0.4203], ["C", 0.6667, 0.3333, 0.4203], ["C", 0.8333, 0.6667, 0.4203], ["C", 0.8333, 0.1667, 0.4203], ["Si", 1.0, 0.5, 0.3789], ["Si", 0.1667, 0.8333, 0.3789], ["Si", 0.0, 0.0, 0.3789], ["Si", 0.1667, 0.3333, 0.3789], ["Si", 0.3333, 0.6667, 0.3789], ["Si", 0.3333, 0.1667, 0.3789], ["Si", 0.5, 0.5, 0.3789], ["Si", 0.6667, 0.8333, 0.3789], ["Si", 0.5, 1.0, 0.3789], ["Si", 0.6667, 0.3333, 0.3789], ["Si", 0.8333, 0.6667, 0.3789], ["Si", 0.8333, 0.1667, 0.3789], ["C", 0.1667, 0.6667, 0.3651], ["C", 0.3333, 0.0, 0.3651], ["C", 0.1667, 0.1667, 0.3651], ["C", 0.3333, 0.5, 0.3651], ["C", 0.5, 0.8333, 0.3651], ["C", 0.5, 0.3333, 0.3651], ["C", 0.6667, 0.6667, 0.3651], ["C", 0.8333, 0.0, 0.3651], ["C", 0.6667, 0.1667, 0.3651], ["C", 0.8333, 0.5, 0.3651], ["C", 0.0, 0.8333, 0.3651], ["C", 0.0, 0.3333, 0.3651], ["H", 0.1667, 0.6667, 0.3417], ["H", 0.3333, 0.0, 0.3417], ["H", 0.1667, 0.1667, 0.3417], ["H", 0.3333, 0.5, 0.3417], ["H", 0.5, 0.8333, 0.3417], ["H", 0.5, 0.3333, 0.3417], ["H", 0.6667, 0.6667, 0.3417], ["H", 0.8333, 0.0, 0.3417], ["H", 0.6667, 0.1667, 0.3417], ["H", 0.8333, 0.5, 0.3417], ["H", 0.0, 0.8333, 0.3417], ["H", 0.0, 0.3333, 0.3417], ["Si", 0.9993, 0.5016, 0.0008], ["Si", 0.1638, 0.832, 0.0015], ["Si", 0.997, 0.0006, 0.9991], ["Si", 0.1637, 0.3326, 0.9997], ["Si", 0.3307, 0.6674, 0.0022], ["Si", 0.3289, 0.1659, 0.9999], ["Si", 0.4971, 0.4985, 0.0], ["Si", 0.6637, 0.831, 0.9999], ["Si", 0.4992, 0.0015, 0.9997], ["Si", 0.6636, 0.3323, 0.9996], ["Si", 0.8297, 0.6642, 0.0], ["Si", 0.8334, 0.1676, 0.9985], ["C", 0.164, 0.6674, 0.0154], ["C", 0.3306, 0.9997, 0.0135], ["C", 0.1634, 0.166, 0.0138], ["C", 0.3313, 0.4995, 0.0137], ["C", 0.4993, 0.8344, 0.0137], ["C", 0.4968, 0.3316, 0.0137], ["C", 0.6637, 0.6652, 0.0138], ["C", 0.8307, 0.9996, 0.0129], ["C", 0.6672, 0.1675, 0.0131], ["C", 0.8312, 0.4983, 0.0136], ["C", 0.9973, 0.8334, 0.0131], ["C", 0.9983, 0.3339, 0.0132], ["Si", 0.166, 0.6668, 0.0559], ["Si", 0.3329, 0.0001, 0.055], ["Si", 0.1661, 0.1665, 0.0549], ["Si", 0.333, 0.4995, 0.0551], ["Si", 0.5004, 0.8339, 0.0551], ["Si", 0.4994, 0.3329, 0.0549], ["Si", 0.6661, 0.6663, 0.055], ["Si", 0.8329, 0.0001, 0.0546], ["Si", 0.6672, 0.167, 0.0546], ["Si", 0.8328, 0.4994, 0.055], ["Si", 0.9996, 0.8336, 0.0549], ["Si", 0.9995, 0.3332, 0.0548], ["C", 0.1667, 0.5, 0.0687], ["C", 0.3333, 0.8333, 0.0687], ["C", 0.1667, 1.0, 0.0687], ["C", 0.3333, 0.3333, 0.0687], ["C", 0.5, 0.6667, 0.0687], ["C", 0.5, 0.1667, 0.0687], ["C", 0.6667, 0.5, 0.0687], ["C", 0.8333, 0.8333, 0.0687], ["C", 0.6667, 1.0, 0.0687], ["C", 0.8333, 0.3333, 0.0687], ["C", 0.0, 0.6667, 0.0687], ["C", 0.0, 0.1667, 0.0687], ["Si", 0.1667, 0.5, 0.1101], ["Si", 0.3333, 0.8333, 0.1101], ["Si", 0.1667, 1.0, 0.1101], ["Si", 0.3333, 0.3333, 0.1101], ["Si", 0.5, 0.6667, 0.1101], ["Si", 0.5, 0.1667, 0.1101], ["Si", 0.6667, 0.5, 0.1101], ["Si", 0.8333, 0.8333, 0.1101], ["Si", 0.6667, 1.0, 0.1101], ["Si", 0.8333, 0.3333, 0.1101], ["Si", 0.0, 0.6667, 0.1101], ["Si", 0.0, 0.1667, 0.1101], ["C", 0.1667, 0.6667, 0.1239], ["C", 0.3333, 0.0, 0.1239], ["C", 0.1667, 0.1667, 0.1239], ["C", 0.3333, 0.5, 0.1239], ["C", 0.5, 0.8333, 0.1239], ["C", 0.5, 0.3333, 0.1239], ["C", 0.6667, 0.6667, 0.1239], ["C", 0.8333, 0.0, 0.1239], ["C", 0.6667, 0.1667, 0.1239], ["C", 0.8333, 0.5, 0.1239], ["C", 0.0, 0.8333, 0.1239], ["C", 0.0, 0.3333, 0.1239], ["Si", 0.1667, 0.6667, 0.1651], ["Si", 0.3333, 0.0, 0.1651], ["Si", 0.1667, 0.1667, 0.1651], ["Si", 0.3333, 0.5, 0.1651], ["Si", 0.5, 0.8333, 0.1651], ["Si", 0.5, 0.3333, 0.1651], ["Si", 0.6667, 0.6667, 0.1651], ["Si", 0.8333, 0.0, 0.1651], ["Si", 0.6667, 0.1667, 0.1651], ["Si", 0.8333, 0.5, 0.1651], ["Si", 0.0, 0.8333, 0.1651], ["Si", 0.0, 0.3333, 0.1651], ["C", 1.0, 0.5, 0.1788], ["C", 0.1667, 0.8333, 0.1788], ["C", 0.0, 0.0, 0.1788], ["C", 0.1667, 0.3333, 0.1788], ["C", 0.3333, 0.6667, 0.1788], ["C", 0.3333, 0.1667, 0.1788], ["C", 0.5, 0.5, 0.1788], ["C", 0.6667, 0.8333, 0.1788], ["C", 0.5, 1.0, 0.1788], ["C", 0.6667, 0.3333, 0.1788], ["C", 0.8333, 0.6667, 0.1788], ["C", 0.8333, 0.1667, 0.1788], ["Si", 1.0, 0.5, 0.2202], ["Si", 0.1667, 0.8333, 0.2202], ["Si", 0.0, 0.0, 0.2202], ["Si", 0.1667, 0.3333, 0.2202], ["Si", 0.3333, 0.6667, 0.2202], ["Si", 0.3333, 0.1667, 0.2202], ["Si", 0.5, 0.5, 0.2202], ["Si", 0.6667, 0.8333, 0.2202], ["Si", 0.5, 1.0, 0.2202], ["Si", 0.6667, 0.3333, 0.2202], ["Si", 0.8333, 0.6667, 0.2202], ["Si", 0.8333, 0.1667, 0.2202], ["C", 0.1667, 0.6667, 0.2339], ["C", 0.3333, 0.0, 0.2339], ["C", 0.1667, 0.1667, 0.2339], ["C", 0.3333, 0.5, 0.2339], ["C", 0.5, 0.8333, 0.2339], ["C", 0.5, 0.3333, 0.2339], ["C", 0.6667, 0.6667, 0.2339], ["C", 0.8333, 0.0, 0.2339], ["C", 0.6667, 0.1667, 0.2339], ["C", 0.8333, 0.5, 0.2339], ["C", 0.0, 0.8333, 0.2339], ["C", 0.0, 0.3333, 0.2339], ["H", 0.1667, 0.6667, 0.2573], ["H", 0.3333, 0.0, 0.2573], ["H", 0.1667, 0.1667, 0.2573], ["H", 0.3333, 0.5, 0.2573], ["H", 0.5, 0.8333, 0.2573], ["H", 0.5, 0.3333, 0.2573], ["H", 0.6667, 0.6667, 0.2573], ["H", 0.8333, 0.0, 0.2573], ["H", 0.6667, 0.1667, 0.2573], ["H", 0.8333, 0.5, 0.2573], ["H", 0.0, 0.8333, 0.2573], ["H", 0.0, 0.3333, 0.2573], ["Si", 0.8458, 0.6415, 0.8224], ["Hf", 0.518, 0.0951, 0.7712], ["O", 0.8651, 0.543, 0.6899], ["O", 0.4938, 0.3347, 0.9194], ["O", 0.6576, 0.8221, 0.9642], ["O", 0.1747, 0.2563, 0.7623], ["O", 0.7833, 0.9469, 0.9142], ["O", 0.0271, 0.5113, 0.6348], ["O", 0.9989, 0.0021, 0.9633], ["O", 0.6459, 0.0369, 0.7515], ["O", 0.8626, 0.3155, 0.8403], ["Hf", 0.4991, 0.1458, 0.9338], ["O", 0.9394, 0.356, 0.7819], ["Si", 0.942, 0.7043, 0.7082], ["O", 0.8086, 0.479, 0.9083], ["O", 0.8452, 0.6541, 0.8571], ["Hf", 0.953, 0.1801, 0.8454], ["O", 0.5211, 0.7754, 0.8046], ["O", 0.3393, 0.6743, 0.8706], ["O", 0.1522, 0.1748, 0.6831], ["O", 0.4919, 0.4901, 0.964], ["O", 0.0951, 0.4212, 0.7361], ["Hf", 0.5271, 0.3509, 0.8232], ["O", 0.9101, 0.541, 0.8114], ["O", 0.5377, 0.3927, 0.687], ["O", 0.649, 0.7552, 0.8494], ["O", 0.7272, 0.973, 0.686], ["Hf", 0.9174, 0.4453, 0.7247], ["O", 0.353, 0.0782, 0.6785], ["O", 0.3101, 0.671, 0.9668], ["Hf", 0.5329, 0.7823, 0.6696], ["O", 0.499, 0.0127, 0.9647], ["O", 0.805, 0.7098, 0.7226], ["O", 0.3184, 0.4998, 0.9127], ["O", 0.6699, 0.679, 0.9146], ["O", 0.8254, 0.1618, 0.639], ["O", 0.1607, 0.5385, 0.6847], ["O", 0.1989, 0.6694, 0.9179], ["O", 0.0229, 0.5274, 0.9648], ["Si", 0.1729, 0.5265, 0.6498], ["Hf", 0.8308, 0.8055, 0.8802], ["O", 0.6474, 0.8201, 0.634], ["O", 0.9014, 0.2561, 0.6964], ["Si", 0.4695, 0.0349, 0.6693], ["O", 0.1713, 0.857, 0.6343], ["Hf", 0.714, 0.9163, 0.7329], ["O", 0.2635, 0.6041, 0.8099], ["O", 0.4246, 0.8757, 0.6823], ["O", 0.9243, 0.9842, 0.8565], ["O", 0.1388, 0.1625, 0.9179], ["Hf", 0.3586, 0.3507, 0.668], ["Si", 0.337, 0.6564, 0.9053], ["O", 0.9884, 0.8421, 0.9069], ["Si", 0.7762, 0.1374, 0.6735], ["Hf", 0.321, 0.3462, 0.9352], ["O", 0.6108, 0.3136, 0.8571], ["Hf", 0.066, 0.225, 0.717], ["O", 0.6462, 0.1599, 0.9067], ["O", 0.8121, 0.0664, 0.8139], ["O", 0.9264, 0.0439, 0.7332], ["O", 0.3234, 0.6308, 0.7588], ["Hf", 0.717, 0.6009, 0.7598], ["O", 0.1649, 0.3287, 0.9642], ["O", 0.8214, 0.6611, 0.6348], ["Hf", 0.6861, 0.5088, 0.9354], ["O", 0.5106, 0.4846, 0.7583], ["O", 0.635, 0.1548, 0.68], ["O", 0.6675, 0.2694, 0.7992], ["O", 0.4938, 0.0123, 0.6345], ["O", 0.0381, 0.8475, 0.6907], ["O", 0.9276, 0.2373, 0.8901], ["O", 0.3214, 0.1618, 0.9637], ["O", 0.3196, 0.6677, 0.6349], ["O", 0.1168, 0.3082, 0.8212], ["Hf", 0.7494, 0.8642, 0.8109], ["O", 0.3159, 0.1948, 0.6343], ["O", 0.5179, 0.4851, 0.6349], ["O", 0.1594, 0.8136, 0.9638], ["O", 0.6799, 0.5488, 0.8072], ["O", 0.3041, 0.3755, 0.7155], ["Si", 0.3711, 0.7384, 0.7869], ["O", 0.6539, 0.3338, 0.9637], ["Hf", 0.4326, 0.6277, 0.8398], ["Si", 0.8392, 0.3647, 0.8074], ["O", 0.5312, 0.7414, 0.7152], ["O", 0.3744, 0.8895, 0.7835], ["O", 0.3164, 0.0139, 0.9149], ["O", 0.8484, 0.1726, 0.9628], ["O", 0.0046, 0.003, 0.6344], ["Hf", 0.7003, 0.486, 0.6592], ["O", 0.678, 0.3348, 0.6332], ["O", 0.1837, 0.3813, 0.6373], ["O", 0.4067, 0.5645, 0.6754], ["O", 0.8192, 0.6511, 0.9649], ["O", 0.029, 0.6576, 0.7313], ["Hf", 0.9402, 0.1435, 0.9278], ["O", 0.8992, 0.7935, 0.8062], ["O", 0.7642, 0.4444, 0.7486], ["O", 0.4034, 0.2132, 0.7918], ["O", 0.4909, 0.7844, 0.9182], ["Hf", 0.7674, 0.3201, 0.8816], ["Si", 0.1686, 0.6668, 0.9521], ["Hf", 0.1493, 0.9948, 0.6613], ["O", 0.4367, 0.1478, 0.7391], ["Hf", 0.3707, 0.2819, 0.7515], ["O", 0.4164, 0.4387, 0.8386], ["Si", 0.6431, 0.8063, 0.9293], ["Hf", 0.1462, 0.4095, 0.7833], ["O", 0.7148, 0.7983, 0.7681], ["Hf", 0.1361, 0.9743, 0.9328], ["Hf", 0.3163, 0.5692, 0.7155]]}, "structure_after_r2scan": {"lattice_angstrom": [[9.228, 5.328, 0.0], [-9.228, 5.328, 0.0], [0.0, 0.0, 45.746]], "sites_fractional": [["Si", 0.0044, 0.5043, 0.599], ["Si", 0.1678, 0.839, 0.599], ["Si", 0.0007, 0.0023, 0.5991], ["Si", 0.1696, 0.3401, 0.5998], ["Si", 0.3345, 0.6719, 0.5981], ["Si", 0.3335, 0.1748, 0.5987], ["Si", 0.5073, 0.5014, 0.5988], ["Si", 0.6664, 0.8327, 0.5984], ["Si", 0.4989, 0.0042, 0.5994], ["Si", 0.6707, 0.334, 0.5977], ["Si", 0.8357, 0.6711, 0.5988], ["Si", 0.8327, 0.1654, 0.6021], ["C", 0.1683, 0.671, 0.585], ["C", 0.3346, 0.0064, 0.5855], ["C", 0.1663, 0.1726, 0.5853], ["C", 0.3381, 0.504, 0.5861], ["C", 0.5002, 0.8373, 0.5856], ["C", 0.5033, 0.3348, 0.5847], ["C", 0.6684, 0.6683, 0.5847], ["C", 0.8331, 0.002, 0.5863], ["C", 0.6692, 0.1665, 0.586], ["C", 0.8376, 0.5032, 0.5854], ["C", 0.0009, 0.8361, 0.5849], ["C", 0.9994, 0.3334, 0.5869], ["Si", 0.1666, 0.6676, 0.544], ["Si", 0.3336, 0.0014, 0.5442], ["Si", 0.1663, 0.168, 0.5442], ["Si", 0.3344, 0.5004, 0.5443], ["Si", 0.4996, 0.8339, 0.5441], ["Si", 0.5004, 0.3332, 0.5438], ["Si", 0.6669, 0.6667, 0.5439], ["Si", 0.8333, 0.0007, 0.5446], ["Si", 0.6674, 0.1662, 0.5444], ["Si", 0.8346, 0.5008, 0.5441], ["Si", 0.9999, 0.8335, 0.5441], ["Si", 0.9992, 0.3323, 0.5447], ["C", 0.1667, 0.5, 0.5304], ["C", 0.3333, 0.8333, 0.5304], ["C", 0.1667, 1.0, 0.5304], ["C", 0.3333, 0.3333, 0.5304], ["C", 0.5, 0.6667, 0.5304], ["C", 0.5, 0.1667, 0.5304], ["C", 0.6667, 0.5, 0.5304], ["C", 0.8333, 0.8333, 0.5304], ["C", 0.6667, 1.0, 0.5304], ["C", 0.8333, 0.3333, 0.5304], ["C", 0.0, 0.6667, 0.5304], ["C", 0.0, 0.1667, 0.5304], ["Si", 0.1667, 0.5, 0.489], ["Si", 0.3333, 0.8333, 0.489], ["Si", 0.1667, 1.0, 0.489], ["Si", 0.3333, 0.3333, 0.489], ["Si", 0.5, 0.6667, 0.489], ["Si", 0.5, 0.1667, 0.489], ["Si", 0.6667, 0.5, 0.489], ["Si", 0.8333, 0.8333, 0.489], ["Si", 0.6667, 1.0, 0.489], ["Si", 0.8333, 0.3333, 0.489], ["Si", 0.0, 0.6667, 0.489], ["Si", 0.0, 0.1667, 0.489], ["C", 0.1667, 0.6667, 0.4752], ["C", 0.3333, 0.0, 0.4752], ["C", 0.1667, 0.1667, 0.4752], ["C", 0.3333, 0.5, 0.4752], ["C", 0.5, 0.8333, 0.4752], ["C", 0.5, 0.3333, 0.4752], ["C", 0.6667, 0.6667, 0.4752], ["C", 0.8333, 0.0, 0.4752], ["C", 0.6667, 0.1667, 0.4752], ["C", 0.8333, 0.5, 0.4752], ["C", 0.0, 0.8333, 0.4752], ["C", 0.0, 0.3333, 0.4752], ["Si", 0.1667, 0.6667, 0.4339], ["Si", 0.3333, 0.0, 0.4339], ["Si", 0.1667, 0.1667, 0.4339], ["Si", 0.3333, 0.5, 0.4339], ["Si", 0.5, 0.8333, 0.4339], ["Si", 0.5, 0.3333, 0.4339], ["Si", 0.6667, 0.6667, 0.4339], ["Si", 0.8333, 0.0, 0.4339], ["Si", 0.6667, 0.1667, 0.4339], ["Si", 0.8333, 0.5, 0.4339], ["Si", 0.0, 0.8333, 0.4339], ["Si", 0.0, 0.3333, 0.4339], ["C", 1.0, 0.5, 0.4203], ["C", 0.1667, 0.8333, 0.4203], ["C", 0.0, 0.0, 0.4203], ["C", 0.1667, 0.3333, 0.4203], ["C", 0.3333, 0.6667, 0.4203], ["C", 0.3333, 0.1667, 0.4203], ["C", 0.5, 0.5, 0.4203], ["C", 0.6667, 0.8333, 0.4203], ["C", 0.5, 1.0, 0.4203], ["C", 0.6667, 0.3333, 0.4203], ["C", 0.8333, 0.6667, 0.4203], ["C", 0.8333, 0.1667, 0.4203], ["Si", 1.0, 0.5, 0.3789], ["Si", 0.1667, 0.8333, 0.3789], ["Si", 0.0, 0.0, 0.3789], ["Si", 0.1667, 0.3333, 0.3789], ["Si", 0.3333, 0.6667, 0.3789], ["Si", 0.3333, 0.1667, 0.3789], ["Si", 0.5, 0.5, 0.3789], ["Si", 0.6667, 0.8333, 0.3789], ["Si", 0.5, 1.0, 0.3789], ["Si", 0.6667, 0.3333, 0.3789], ["Si", 0.8333, 0.6667, 0.3789], ["Si", 0.8333, 0.1667, 0.3789], ["C", 0.1667, 0.6667, 0.3651], ["C", 0.3333, 0.0, 0.3651], ["C", 0.1667, 0.1667, 0.3651], ["C", 0.3333, 0.5, 0.3651], ["C", 0.5, 0.8333, 0.3651], ["C", 0.5, 0.3333, 0.3651], ["C", 0.6667, 0.6667, 0.3651], ["C", 0.8333, 0.0, 0.3651], ["C", 0.6667, 0.1667, 0.3651], ["C", 0.8333, 0.5, 0.3651], ["C", 0.0, 0.8333, 0.3651], ["C", 0.0, 0.3333, 0.3651], ["H", 0.1667, 0.6667, 0.3417], ["H", 0.3333, 0.0, 0.3417], ["H", 0.1667, 0.1667, 0.3417], ["H", 0.3333, 0.5, 0.3417], ["H", 0.5, 0.8333, 0.3417], ["H", 0.5, 0.3333, 0.3417], ["H", 0.6667, 0.6667, 0.3417], ["H", 0.8333, 0.0, 0.3417], ["H", 0.6667, 0.1667, 0.3417], ["H", 0.8333, 0.5, 0.3417], ["H", 0.0, 0.8333, 0.3417], ["H", 0.0, 0.3333, 0.3417], ["Si", 1.0, 0.4989, 0.0005], ["Si", 0.1646, 0.8285, 0.0015], ["Si", 0.9969, 0.9971, 0.9991], ["Si", 0.1629, 0.3287, 0.9994], ["Si", 0.3317, 0.6645, 0.0021], ["Si", 0.3292, 0.1622, 0.0001], ["Si", 0.4972, 0.4951, 0.9999], ["Si", 0.6635, 0.8274, 0.9996], ["Si", 0.499, 0.9976, 0.0], ["Si", 0.6637, 0.3284, 0.0001], ["Si", 0.8295, 0.6607, 0.9998], ["Si", 0.8325, 0.1639, 0.9989], ["C", 0.1647, 0.6644, 0.0153], ["C", 0.3306, 0.9964, 0.0136], ["C", 0.1634, 0.1631, 0.0136], ["C", 0.331, 0.4962, 0.0133], ["C", 0.4997, 0.8312, 0.0137], ["C", 0.4971, 0.3288, 0.0137], ["C", 0.664, 0.6625, 0.0136], ["C", 0.8304, 0.996, 0.0128], ["C", 0.6666, 0.164, 0.0133], ["C", 0.8318, 0.4956, 0.0135], ["C", 0.9977, 0.8303, 0.0127], ["C", 0.9982, 0.3312, 0.013], ["Si", 0.166, 0.6663, 0.0558], ["Si", 0.3328, 0.9995, 0.0551], ["Si", 0.166, 0.166, 0.0548], ["Si", 0.3329, 0.4989, 0.0549], ["Si", 0.5005, 0.8333, 0.055], ["Si", 0.4993, 0.3324, 0.0549], ["Si", 0.666, 0.6658, 0.0549], ["Si", 0.8328, 0.9993, 0.0545], ["Si", 0.6671, 0.1664, 0.0547], ["Si", 0.8329, 0.4989, 0.0549], ["Si", 0.9995, 0.833, 0.0547], ["Si", 0.9995, 0.3329, 0.0547], ["C", 0.1667, 0.5, 0.0687], ["C", 0.3333, 0.8333, 0.0687], ["C", 0.1667, 1.0, 0.0687], ["C", 0.3333, 0.3333, 0.0687], ["C", 0.5, 0.6667, 0.0687], ["C", 0.5, 0.1667, 0.0687], ["C", 0.6667, 0.5, 0.0687], ["C", 0.8333, 0.8333, 0.0687], ["C", 0.6667, 1.0, 0.0687], ["C", 0.8333, 0.3333, 0.0687], ["C", 0.0, 0.6667, 0.0687], ["C", 0.0, 0.1667, 0.0687], ["Si", 0.1667, 0.5, 0.1101], ["Si", 0.3333, 0.8333, 0.1101], ["Si", 0.1667, 1.0, 0.1101], ["Si", 0.3333, 0.3333, 0.1101], ["Si", 0.5, 0.6667, 0.1101], ["Si", 0.5, 0.1667, 0.1101], ["Si", 0.6667, 0.5, 0.1101], ["Si", 0.8333, 0.8333, 0.1101], ["Si", 0.6667, 1.0, 0.1101], ["Si", 0.8333, 0.3333, 0.1101], ["Si", 0.0, 0.6667, 0.1101], ["Si", 0.0, 0.1667, 0.1101], ["C", 0.1667, 0.6667, 0.1239], ["C", 0.3333, 0.0, 0.1239], ["C", 0.1667, 0.1667, 0.1239], ["C", 0.3333, 0.5, 0.1239], ["C", 0.5, 0.8333, 0.1239], ["C", 0.5, 0.3333, 0.1239], ["C", 0.6667, 0.6667, 0.1239], ["C", 0.8333, 0.0, 0.1239], ["C", 0.6667, 0.1667, 0.1239], ["C", 0.8333, 0.5, 0.1239], ["C", 0.0, 0.8333, 0.1239], ["C", 0.0, 0.3333, 0.1239], ["Si", 0.1667, 0.6667, 0.1651], ["Si", 0.3333, 0.0, 0.1651], ["Si", 0.1667, 0.1667, 0.1651], ["Si", 0.3333, 0.5, 0.1651], ["Si", 0.5, 0.8333, 0.1651], ["Si", 0.5, 0.3333, 0.1651], ["Si", 0.6667, 0.6667, 0.1651], ["Si", 0.8333, 0.0, 0.1651], ["Si", 0.6667, 0.1667, 0.1651], ["Si", 0.8333, 0.5, 0.1651], ["Si", 0.0, 0.8333, 0.1651], ["Si", 0.0, 0.3333, 0.1651], ["C", 1.0, 0.5, 0.1788], ["C", 0.1667, 0.8333, 0.1788], ["C", 0.0, 0.0, 0.1788], ["C", 0.1667, 0.3333, 0.1788], ["C", 0.3333, 0.6667, 0.1788], ["C", 0.3333, 0.1667, 0.1788], ["C", 0.5, 0.5, 0.1788], ["C", 0.6667, 0.8333, 0.1788], ["C", 0.5, 1.0, 0.1788], ["C", 0.6667, 0.3333, 0.1788], ["C", 0.8333, 0.6667, 0.1788], ["C", 0.8333, 0.1667, 0.1788], ["Si", 1.0, 0.5, 0.2202], ["Si", 0.1667, 0.8333, 0.2202], ["Si", 0.0, 0.0, 0.2202], ["Si", 0.1667, 0.3333, 0.2202], ["Si", 0.3333, 0.6667, 0.2202], ["Si", 0.3333, 0.1667, 0.2202], ["Si", 0.5, 0.5, 0.2202], ["Si", 0.6667, 0.8333, 0.2202], ["Si", 0.5, 1.0, 0.2202], ["Si", 0.6667, 0.3333, 0.2202], ["Si", 0.8333, 0.6667, 0.2202], ["Si", 0.8333, 0.1667, 0.2202], ["C", 0.1667, 0.6667, 0.2339], ["C", 0.3333, 0.0, 0.2339], ["C", 0.1667, 0.1667, 0.2339], ["C", 0.3333, 0.5, 0.2339], ["C", 0.5, 0.8333, 0.2339], ["C", 0.5, 0.3333, 0.2339], ["C", 0.6667, 0.6667, 0.2339], ["C", 0.8333, 0.0, 0.2339], ["C", 0.6667, 0.1667, 0.2339], ["C", 0.8333, 0.5, 0.2339], ["C", 0.0, 0.8333, 0.2339], ["C", 0.0, 0.3333, 0.2339], ["H", 0.1667, 0.6667, 0.2573], ["H", 0.3333, 0.0, 0.2573], ["H", 0.1667, 0.1667, 0.2573], ["H", 0.3333, 0.5, 0.2573], ["H", 0.5, 0.8333, 0.2573], ["H", 0.5, 0.3333, 0.2573], ["H", 0.6667, 0.6667, 0.2573], ["H", 0.8333, 0.0, 0.2573], ["H", 0.6667, 0.1667, 0.2573], ["H", 0.8333, 0.5, 0.2573], ["H", 0.0, 0.8333, 0.2573], ["H", 0.0, 0.3333, 0.2573], ["Si", 0.851, 0.6057, 0.8227], ["Hf", 0.5232, 0.0725, 0.7711], ["O", 0.8734, 0.5507, 0.6888], ["O", 0.4939, 0.3251, 0.9194], ["O", 0.6567, 0.8148, 0.9639], ["O", 0.1901, 0.2415, 0.7619], ["O", 0.7917, 0.9362, 0.9145], ["O", 0.0315, 0.5091, 0.635], ["O", 0.9989, 0.998, 0.9629], ["O", 0.6447, 0.0068, 0.7515], ["O", 0.8588, 0.281, 0.8421], ["Hf", 0.5007, 0.1377, 0.9342], ["O", 0.9408, 0.3075, 0.7853], ["Si", 0.9573, 0.7106, 0.7072], ["O", 0.8059, 0.465, 0.9082], ["O", 0.868, 0.6411, 0.8567], ["Hf", 0.9507, 0.1491, 0.8483], ["O", 0.5311, 0.7589, 0.8071], ["O", 0.3423, 0.656, 0.8696], ["O", 0.1623, 0.1769, 0.6834], ["O", 0.4917, 0.4823, 0.9639], ["O", 0.1116, 0.421, 0.7387], ["Hf", 0.5249, 0.3188, 0.8237], ["O", 0.9149, 0.5039, 0.8125], ["O", 0.5436, 0.3932, 0.6866], ["O", 0.653, 0.72, 0.8502], ["O", 0.7362, 0.97, 0.6857], ["Hf", 0.9554, 0.4597, 0.7205], ["O", 0.358, 0.0724, 0.6782], ["O", 0.313, 0.6673, 0.9666], ["Hf", 0.5397, 0.7794, 0.6689], ["O", 0.4973, 0.0047, 0.9649], ["O", 0.8285, 0.7134, 0.726], ["O", 0.3198, 0.4905, 0.9129], ["O", 0.6724, 0.667, 0.9148], ["O", 0.8304, 0.1608, 0.6388], ["O", 0.1567, 0.5251, 0.6857], ["O", 0.2054, 0.6647, 0.9175], ["O", 0.0257, 0.5242, 0.9643], ["Si", 0.1766, 0.522, 0.6503], ["Hf", 0.8356, 0.7774, 0.8807], ["O", 0.6528, 0.8175, 0.6335], ["O", 0.9134, 0.2531, 0.6961], ["Si", 0.4761, 0.0301, 0.6699], ["O", 0.1723, 0.8548, 0.6341], ["Hf", 0.7256, 0.8977, 0.7328], ["O", 0.2775, 0.5748, 0.8063], ["O", 0.4338, 0.8719, 0.6836], ["O", 0.922, 0.9474, 0.8545], ["O", 0.1441, 0.1521, 0.9175], ["Hf", 0.3654, 0.3514, 0.6674], ["Si", 0.341, 0.6474, 0.9046], ["O", 0.995, 0.827, 0.9078], ["Si", 0.7845, 0.1338, 0.6736], ["Hf", 0.3223, 0.337, 0.9354], ["O", 0.6147, 0.288, 0.8578], ["Hf", 0.0768, 0.2214, 0.7177], ["O", 0.6469, 0.144, 0.908], ["O", 0.8107, 0.0399, 0.8162], ["O", 0.9358, 0.039, 0.7327], ["O", 0.3715, 0.658, 0.7554], ["Hf", 0.7517, 0.5994, 0.7628], ["O", 0.1605, 0.3179, 0.9636], ["O", 0.8254, 0.662, 0.6342], ["Hf", 0.6869, 0.4969, 0.936], ["O", 0.5445, 0.4673, 0.7587], ["O", 0.6429, 0.151, 0.6798], ["O", 0.6699, 0.2394, 0.7994], ["O", 0.4965, 0.0037, 0.635], ["O", 0.0327, 0.8543, 0.6891], ["O", 0.93, 0.2174, 0.8917], ["O", 0.322, 0.1551, 0.9637], ["O", 0.3193, 0.6659, 0.6349], ["O", 0.1181, 0.2707, 0.8246], ["Hf", 0.7565, 0.8407, 0.8125], ["O", 0.3211, 0.194, 0.6341], ["O", 0.5223, 0.4869, 0.6346], ["O", 0.1627, 0.8093, 0.9636], ["O", 0.6825, 0.5118, 0.81], ["O", 0.3201, 0.3766, 0.7166], ["Si", 0.3883, 0.7266, 0.7869], ["O", 0.6546, 0.3255, 0.964], ["Hf", 0.4386, 0.6036, 0.84], ["Si", 0.8398, 0.3273, 0.8087], ["O", 0.5565, 0.7249, 0.7116], ["O", 0.3817, 0.874, 0.7872], ["O", 0.3197, 0.0061, 0.9147], ["O", 0.8446, 0.1641, 0.9631], ["O", 0.0106, 0.0064, 0.6341], ["Hf", 0.7063, 0.4891, 0.6586], ["O", 0.6815, 0.3358, 0.6334], ["O", 0.1854, 0.3776, 0.637], ["O", 0.398, 0.5589, 0.6739], ["O", 0.8197, 0.645, 0.9647], ["O", 0.0653, 0.6734, 0.7257], ["Hf", 0.946, 0.1311, 0.9306], ["O", 0.8936, 0.7439, 0.8016], ["O", 0.818, 0.4599, 0.7492], ["O", 0.4091, 0.1931, 0.7903], ["O", 0.4972, 0.7757, 0.9167], ["Hf", 0.7715, 0.3012, 0.883], ["Si", 0.1726, 0.6627, 0.9517], ["Hf", 0.1556, 0.9962, 0.6601], ["O", 0.4595, 0.1399, 0.7382], ["Hf", 0.393, 0.274, 0.7497], ["O", 0.4165, 0.4125, 0.8376], ["Si", 0.6486, 0.7978, 0.929], ["Hf", 0.1454, 0.3682, 0.7867], ["O", 0.7235, 0.7868, 0.7695], ["Hf", 0.1412, 0.9663, 0.9329], ["Hf", 0.3303, 0.5674, 0.7158]]}, "definitions": "The barrier for holes is the channel's valence edge less the insulator's, and that for electrons is the insulator's conduction edge less the channel's. By our own rule, the glass's valence edge passes over one filled level for every 20 anions, which in oxides usually puts it 0.2 to 0.7 eV under the highest, and with nitrogen can put it further. Its conduction edge passes over up to as many empty levels that are spread over fewer than ten atoms.", "run_times": ["r²SCAN and HSE06 on the channel's crystal (8 atoms): 8 s on 16 vCPUs (Intel Xeon).", "melt, quench and vibrations of the glass with PET-MAD, 6 runs (102 atoms): 1,969 to 2,621 s each on 4 vCPUs (AMD EPYC).", "r²SCAN relaxation of the glass in the DFT code, 6 runs (102 atoms): 174 to 953 s each on 16 vCPUs (AMD EPYC, Intel Xeon).", "levels of the glass in the DFT code, once with HSE06 and twice with dielectric-dependent PBE0, 6 runs (102 atoms): 341 to 704 s each on 16 vCPUs (AMD EPYC, Intel Xeon).", "melt and quench of the insulator on the channel with PET-MAD, 10 runs (279 atoms): 894 to 1,581 s each on 16 vCPUs (AMD EPYC, Intel Xeon).", "r²SCAN relaxation of the stack in the DFT code, 10 runs (375 atoms): 176 to 565 s each on 16 vCPUs (AMD EPYC, Intel Xeon)."]}